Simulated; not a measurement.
{"formula": "Ti2Fe3Zn", "space_group": "P6_3/mmc", "property": "Bader charges", "method": {"name": "r²SCAN, with Bader's analysis of the density", "program": "our DFT code", "known_error": "In our tests on over 100 crystals, our DFT code's and VASP's mean charges of an element differed by 0.01 e in the median, and by about 0.3 e at most, in perchlorates, where our DFT code's match a calculation with all the electrons."}, "notes": ["A Bader charge is not an oxidation state: in a salt it's usually smaller, and in an alloy it also counts how the atoms share the space.", "Our own script averages the atoms' charges, and gives any maximum of the density on a bond between two like atoms of a non-metal or metalloid to those atoms.", "Electrons between the atoms, as in an electride, count as an atom's unless the density has a maximum there.", "The remaining notes are on the crystal's structure and ground state.", "r²SCAN puts the magnetic metals Cr, Fe and Co too low in energy beside many of their compounds, so one that has been made can seem unstable, most of all where that element is among its competing phases.", "r²SCAN can give a metal moments that are too large, or that the real one lacks, and can choose the wrong order."], "values": {"mean_charges_e": {"Ti": 1.23, "Fe": -0.63, "Zn": -0.57}, "mean_basin_volumes_Å3": {"Ti": 11.2, "Fe": 14.6, "Zn": 14.3}}, "structure": {"cell": {"a": 4.812, "c": 8.029}, "sites": [["Ti", "4f", "1/3", "2/3", 0.0661], ["Fe", "6h", 0.8289, 0.6578, 0.25], ["Zn", "2a", 0, 0, 0]], "relaxed_in": "r²SCAN", "starting_structure": "a calculated one from the Open Quantum Materials Database"}, "ground_state": {"method": "r²SCAN", "program": "our DFT code", "energy_above_hull_meV_per_atom": 67, "magnetic_order": "ferrimagnetic"}, "run_times": {"this_property": ["Our DFT code, r²SCAN single point with Bader charges (12 atoms, 600 k-points, spin-polarised): 14 s on 16 vCPUs (AMD EPYC)."]}}